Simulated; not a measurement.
{"formula": "TmO(OH)", "space_group": "P2_1/m", "property": "band gap", "method": {"name": "HSE06, without phonons or spin–orbit coupling", "program": "our DFT code", "known_error": "In our tests on crystals other than halides to which it gave 4 to 6 eV, HSE06 missed 14 measured band gaps by 0.4 eV on average, nearly always too narrow, and 28 edges of absorption by as much, either way."}, "notes": ["Real 4f levels can lie within the gap, and absorb light below it.", "Coordinates of k are in the reciprocal axes of the conventional cell.", "The remaining notes are on the crystal's structure and ground state.", "Tm is calculated as trivalent, with its 4f electrons held in the core, so their moment and levels are left out. Its PAW file is pslibrary's, regenerated with an added f projector that was set by agreement with VASP.", "Tm's empty 4f level may really lie below the conduction band, and narrow the gap."], "caution": "The crystal's structure or ground state is in some doubt; see the notes after the results.", "structure": {"cell": {"a": 4.239, "b": 3.552, "c": 5.837, "beta": 109.2}, "sites": [["Tm", "2e", 0.1673, 0.25, 0.3115], ["O", "2e", 0.7329, 0.25, 0.4472], ["O", "2e", 0.7509, 0.25, 0.9379], ["H", "2e", 0.517, 0.25, 0.9195]], "relaxed_in": "r²SCAN", "starting_structure": "a calculated one from the Open Quantum Materials Database"}, "values": {"band_gap_eV": 5.78, "gap_type": "indirect", "valence_top_at": "zone-boundary point k = (0, 0, 0.5)", "conduction_bottom_at": "Γ", "least_direct_gap_eV": 5.82, "least_direct_gap_at": "Γ"}, "ground_state": {"method": "r²SCAN", "program": "our DFT code", "energy_above_hull_meV_per_atom": 0, "band_gap_eV": 4.76, "magnetic_order_without_4f_moments": "none"}, "notes_on_the_results": {"notes": ["The remaining notes are on the crystal's structure and ground state.", "Learned potentials relaxed some other structures of this formula and put them higher, and DFT didn't calculate them, so one may still be lower."]}, "run_times": {"this_property": ["Our DFT code, HSE06 single point with band energies (8 atoms, 80 k-points, bands at 2 k-points): 41 s on 16 vCPUs (Intel Xeon)."]}}